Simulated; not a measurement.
{"formula": "Ni3(BO3)2", "space_group": "Pnnm", "property": "relaxed structure and ground state", "method": {"name": "PBE+D3", "program": "dft", "in_general": "The crystal is relaxed with density functional theory in a plane-wave PAW code, using PBE+D3, with spin. That is PBE, a GGA functional, with the D3(BJ) correction for dispersion forces. DFT starts from a learned potential's guess (PET-MAD or PET-OMat) where that lies near the starting structure, and from the starting structure too where the guess goes far. A few collinear magnetic orders are tried wherever a moment survives, and the relaxation keeps the starting symmetry unless such an order lowers it. All this is at 0 K, for perfectly ordered crystals, without zero-point energy, spin–orbit coupling or a Hubbard U."}, "caution": "Some of these results are doubtful; see the notes after them.", "values": {"volume_Å3_per_atom": 9.12, "density_g_per_cm3": 4.86, "formation_energy_eV_per_atom": -1.43, "band_gap_eV": 1.09, "least_direct_gap_eV": 1.14, "magnetic_order": "antiferromagnetic", "net_spin_moment_μB_per_formula_unit": 0.0, "largest_atomic_spin_moment_μB": 1.54}, "structure": {"cell": {"a": 4.458, "b": 5.427, "c": 8.294}, "sites": [["Ni", "2a", 0, 0, 0], ["Ni", "4f", 0, 0.5, 0.1838], ["B", "4g", 0.4596, 0.2538, 0], ["O", "4g", 0.2435, 0.6758, 0], ["O", "8h", 0.2006, 0.7016, 0.3588]], "relaxed_in": "PBE+D3", "starting_structure": "a measured one from the Crystallography Open Database", "before_relaxation": {"space_group": "Pnnm", "cell": {"a": 4.459, "b": 5.396, "c": 8.297}, "sites": [["Ni", "2a", 0, 0, 0], ["Ni", "4f", 0, 0.5, 0.1843], ["B", "4g", 0.4561, 0.2551, 0], ["O", "4g", 0.2489, 0.6757, 0], ["O", "8h", 0.2012, 0.7011, 0.3601]]}}, "measured": ["Measured at an unlisted temperature: a = 4.459 Å, b = 5.396 Å and c = 8.297 Å (Zeitschrift für Kristallographie 166, 129, 1984; COD 9011451). The relaxed volume is 0.5% larger. In the measured cell, the relaxed fractional coordinates put every atom within 0.03 Å of its measured place."], "notes_on_the_results": {"notes": ["Relaxed Ni₃(BO₃)₂: space group Pnnm, 22 atoms in the primitive cell, 9.12 Å³ per atom, 4.86 g/cm³", "Neighbours: Ni1 has 6 O (2 at 2.07 and 4 at 2.09 Å) [NiO₆ octahedron, angles 68 to 112°]. Ni2 has 6 O (2 at 2.03, 2 at 2.10 and 2 at 2.13 Å) [NiO₆ octahedron, angles 82 to 105°]. B has 3 O (1 at 1.38 and 2 at 1.40 Å). O1 has 1 B at 1.38 Å and 3 Ni (1 at 2.07 and 2 at 2.10 Å). O2 has 1 B at 1.40 Å and 3 Ni (1 at 2.03, 1 at 2.09 and 1 at 2.13 Å). The shortest Ni–Ni distance is 3.05 Å.", "Formation energy: −1.430 eV per atom, from ferromagnetic fcc Ni (space group Fm-3m), α-rhombohedral B (space group R-3m) and O₂ molecules.", "D3's coefficients for Ni aren't steady in this crystal. As its lengths go from 85% to 102%, their change moves D3's energy by 28 meV per atom, by the program s-dftd3. In our tests of HSE06+D3, crystals in which it moved by over 8 meV per atom typically came out 2% larger in volume than in r²SCAN+rVV10, and others 3% smaller. So this cell and its energy may be false.", "Magnetism: antiferromagnetic, with no net moment. Spins are parallel out to 3.11 Å, and opposed in half of the Ni1–Ni2 pairs at 3.44 Å and in half of the Ni2–Ni2 pairs at 3.68 Å. The moments within atomic spheres, whose radii are about 0.4 of each atom's shortest bond and so grow with it, are Ni1 ±1.51; Ni2 ±1.54; O1 ±0.10; O2 ±0.12 and ±0.05 μB.", "This is the lowest state found from 27 collinear starts. On the structure relaxed from parallel spins, rougher runs with fewer k-points give the states these energies in meV per Ni, by the share of pairs that are opposed: this order (none of Ni2–Ni2 at 3.06 Å, half of Ni1–Ni2 at 3.44 Å and half of Ni2–Ni2 at 3.68 Å), −24; all of Ni2–Ni2 at 3.06 Å, half of Ni1–Ni2 at 3.44 Å and half of Ni2–Ni2 at 3.68 Å, −21; all of Ni2–Ni2 at 3.06 Å, half of Ni1–Ni2 at 3.44 Å and none of Ni2–Ni2 at 3.68 Å, −19.8; parallel, 0. With each relaxed and with the full k-points, this state lies 25 meV per Ni below parallel spins. The list leaves out further states, from −18.6 up.", "Band gap (PBE+D3): 1.09 eV, indirect. The least direct gap is 1.14 eV. That is in the zone of the magnetic cell, which is twice as large as the crystal's primitive cell and folds its bands."], "on_the_method": {"caveats": ["D3's coefficients for Ni aren't steady in this crystal. As its lengths go from 85% to 102%, their change moves D3's energy by 28 meV per atom, by the program s-dftd3. In our tests of HSE06+D3, crystals in which it moved by over 8 meV per atom typically came out 2% larger in volume than in r²SCAN+rVV10, and others 3% smaller. So this cell and its energy may be false.", "D3's coefficients change steeply with this crystal's size, which may have given it a false cell, energy, modulus or magnetic order."]}}, "run_times": {"this_calculation": ["PBE+D3 single point, 24 runs: from 11 s (22 atoms, 72 k-points, light settings) to 2.4 min (44 atoms, 36 k-points, spin-polarised, light settings) on 4 vCPUs (AMD EPYC), summing to 23 min.", "PBE+D3 single point, 11 runs (spin-polarised): from 8 s (44 atoms, 32 k-points, light settings) to 72 s (44 atoms, 36 k-points, light settings) on 16 vCPUs, summing to 3.7 min.", "PBE+D3 relaxation, 2 runs (spin-polarised): 49 s (22 atoms, 108 k-points, 8 steps) and 75 s (44 atoms, 120 k-points, 5 steps) on 16 vCPUs (AMD EPYC).", "PBE+D3 single point with band energies, 3 runs (44 atoms, 120 k-points, spin-polarised): from 33 s (bands at 34 k-points) to 69 s (bands at 75 k-points) on 16 vCPUs (AMD EPYC), summing to 2.8 min.", "s-dftd3, D3 dispersion energies at several volumes (22 atoms): 1 s on 4 vCPUs (AMD EPYC).", "Together these used 3.8 vCPU-hours."]}}